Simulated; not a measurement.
{"formula": "Rb3Dy2ErS6", "space_group": "C2/m", "property": "relaxed structure and formation energy", "method": {"name": "r²SCAN+rVV10", "program": "our DFT code"}, "notes": ["A learned potential took the relaxation's first steps, and DFT finished it. No distortion of lower symmetry was looked for, except any that an order of spins or orbitals brings, so the crystal may be unstable against one.", "The hull is built from a list of measured and predicted phases of these elements, in the same method. Most of those were relaxed by a learned potential and then loosely by DFT, which in a few left the potential's cell as it was.", "A label such as Rb1 counts that element's sites, in the structure's order.", "The formation energy is relative to bcc Rb, hcp Dy (taken without spin, though weak 5d moments would lower that metal by about 20 meV per atom in r²SCAN with 4f frozen), hcp Er (taken without spin, though weak 5d moments would lower that metal by about 20 meV per atom in r²SCAN with 4f frozen) and orthorhombic S₈.", "Our list of phases has no other structure of this formula, so none was compared.", "Dy and Er are calculated as trivalent, with their 4f electrons held in the core, so those moments and levels are left out. Their PAW files are pslibrary's, regenerated with an added f projector that was set by agreement with VASP.", "Holding 4f in the core leaves false steps in formation energy from one lanthanide to the next. The energy above the hull mostly cancels these steps. A frozen 4f shell overstates the lanthanides' contraction. In our r²SCAN tests against measured cells, insulators' volumes were typically 2% too large with Pr or Nd and 1 to 2% too small with Dy to Tm, against 0.5% too large with Y, La or Lu.", "The gap in r²SCAN+rVV10 is usually too narrow, but the 4f levels that are left out, above all Pr's and Tb's, can really lie inside a wide gap, and make the real one narrower still."], "values": {"formation_energy_eV_per_atom": -2.182, "energy_above_hull_meV_per_atom": 0, "band_gap_eV": 2.6, "gap_is_direct": false, "least_direct_gap_eV": 3.0, "density_g_per_cm3": 4.88, "volume_Å3_per_atom": 26.66, "magnetic_order_without_4f_moments": "none", "dimensions_of_bonding": 3, "is_polar": false, "nearest_neighbours_Å": {"Er–S": 2.73, "Dy–S": 2.76, "Rb–S": 3.29}, "neighbours": {"Rb1": "6 S (4 at 3.29 and 2 at 3.30 Å) [RbS₆ octahedron, angles 75 to 105°]", "Rb2": "6 S (4 at 3.29 and 2 at 3.30 Å) [RbS₆ octahedron, angles 75 to 105°]", "Dy": "6 S at 2.76 Å [DyS₆ octahedron, angles 85 to 94°]", "Er": "6 S (4 at 2.73 and 2 at 2.74 Å) [ErS₆ octahedron, angles 86 to 94°]", "S1": "1 Er at 2.74 Å, 2 Dy at 2.76 Å and 3 Rb (2 at 3.29 and 1 at 3.30 Å)", "S2": "1 Er at 2.73 Å, 2 Dy at 2.76 Å and 3 Rb (2 at 3.29 and 1 at 3.30 Å)"}, "lowest_mixture_of_other_formulas": [{"formula": "RbDyS2", "space_group": "R-3m", "share_of_atoms": 0.667, "formation_energy_eV_per_atom": -2.182, "structure_is_from": "the Materials Project"}, {"formula": "RbErS2", "space_group": "R-3m", "share_of_atoms": 0.333, "formation_energy_eV_per_atom": -2.182, "structure_is_from": "the Materials Project"}], "energy_above_that_mixture_meV_per_atom": 0}, "structure": {"cell": {"a": 6.968, "b": 12.069, "c": 7.954, "beta": 106.98}, "sites": [["Rb", "2a", 0, 0, 0], ["Rb", "4g", 0, 0.3329, 0], ["Dy", "4h", 0, 0.1666, 0.5], ["Er", "2d", 0, 0.5, 0.5], ["S", "4i", 0.2334, 0, 0.6933], ["S", "8j", 0.2299, 0.3345, 0.6931]], "relaxed_in": "r²SCAN+rVV10", "before_relaxation": {"source": "a calculated one from the Alexandria database", "space_group": "C2/m", "cell": {"a": 7.045, "b": 12.204, "c": 8.037, "beta": 106.99}, "sites": [["Rb", "2a", 0, 0, 0], ["Rb", "4g", 0, 0.3329, 0], ["Dy", "4h", 0, 0.1666, 0.5], ["Er", "2d", 0, 0.5, 0.5], ["S", "4i", 0.2326, 0, 0.6914], ["S", "8j", 0.2294, 0.3344, 0.6912]]}}, "notes_on_the_results": {"notes": ["Through its 6 S, Dy shares edges with 3 Dy and 3 Er. Through its 6 S, Er shares edges with 6 Dy. That count leaves out Rb.", "No moments survive from a start with parallel spins.", "The band gap is indirect, from Γ to the zone-boundary point k = (0, 1, 0). The least direct gap lies at a point near k = (0.5, 0.39, −0.5). Here k is in the reciprocal axes of the conventional cell."], "on_the_method": {"known_error": "On compounds with a large volume per atom in our tests, it missed measured formation enthalpies by 0.06 eV per atom and volumes by 1.7% on average. Its competing phases and elements may have used any of our builds. Put on one zero, their energies agreed within 0.13 meV per atom in nine of ten, but about one magnetic run in fifty ended in another state."}}, "run_times": {"relaxation_and_ground_state": ["The learned potential PET-OMat, first guess at the structure, which DFT may not use (12 atoms): 8 s on 4 vCPUs (AMD EPYC).", "Our DFT code, r²SCAN+rVV10 single point (12 atoms, 30 k-points, spin-polarised): 33 s on 4 vCPUs (Intel Xeon).", "Our DFT code, r²SCAN+rVV10 single point (12 atoms, 135 k-points): 20 s on 16 vCPUs (Intel Xeon).", "Our DFT code, r²SCAN+rVV10 relaxation (12 atoms, 30 k-points, 5 steps): 9 s on 16 vCPUs (Intel Xeon).", "Our DFT code, r²SCAN+rVV10 single point with band energies (12 atoms, 30 k-points, bands at 77 k-points): 10 s on 16 vCPUs (Intel Xeon).", "Our DFT code, r²SCAN+rVV10 single point with band energies, 2 runs (12 atoms, 30 k-points): 21 s (bands at 18 k-points) and 25 s (bands at 27 k-points) on 4 vCPUs (Intel Xeon).", "Together these used 16 vCPU-minutes."]}}